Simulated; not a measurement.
{"step": "CH3C(O)CHC(CH2)O* → CH3CCHC(CH2)O* + O*", "face": "CoSi(100)", "about": "Part of a network of reactions for the thermal atomic layer deposition of CoSi on itself. The slab was cut from the crystal at rev-vdW-DF2's lattice (a = 4.419 Å), and is 7.5 Å thick, with its lowest 50% of atoms held and Co and Si outermost. In rev-vdW-DF2 it had the lowest surface energy, by only 1 to 3%, of 29 endings of 6 low-index faces that aren't polar, each in its smallest cell, at chemical potentials midway between those of the film's equilibria with its two neighbouring solids. In rev-vdW-DF2's tests of this slab with Cl, CO and an adatom, a finer k-mesh than the energies' moved an energy of adsorption by up to 0.008 eV (0.5%), a wider cell (where the site was the same) by 0.005 eV (0.3%), and more held layers by 0.01 eV (0.7%), where the percentages are of those energies' mean size. The clean slab has no moment in rev-vdW-DF2, but r²SCAN+rVV10 has a magnetic state that is 20 meV an atom lower, which isn't used.", "method": "Plane-wave PAW DFT in our DFT code. rev-vdW-DF2 made the structures and vibrations, from starts that learned potentials proposed, and r²SCAN+rVV10, optB88-vdW and RPBE are single points on those structures. optB88-vdW is close kin to rev-vdW-DF2, so their agreement shows little, and RPBE has no dispersion, so it binds large fragments too weakly. A star marks what is adsorbed. Each fragment is alone in its cell on a clean face, where a film that grows is crowded and rough. Energies are electronic, with no zero-point energy unless they say so. The slab is Co48Si48, with its lowest 48 atoms held, in a cell of 1.17 nm² by 25 Å, with a dipole correction. Its k-mesh is 2×2 shifted for structures and 3×3 for energies, which are extrapolated from a Gaussian smearing of 0.2 eV. Each energy had a search for lower electronic states. rev-vdW-DF2's also tested for a magnet, and the other methods have spin only where it found one. Wavenumbers are with the slab held still, so by the reduced mass the stretch of a bond to one of its atoms is too low, by up to about half where that atom is much the lighter. Reactants and products are each at their lowest found, and apart, from runs that aren't among those timed here. Atoms count as bonded within 1.22 times the sum of their covalent radii plus 0.1 Å, and hollows of different stacking aren't told apart.", "search": "The learned potential PET-MAD began 18 scans and 40 guesses with the bonds half made, and refined the lowest, which it also tried at 24 other places. Another learned potential climbed from 32 copies of the lowest tops. DFT tried 3 of the lowest paths, and a lower one may exist. Moves between sites and conformers are taken to be faster than the step. One calculator jumped between all these structures, which is the likely cause of any warning on its trajectory's energy.", "known_errors": ["Against 15 barriers of small molecules on Ru, Rh, Ir and NiAl, derived from measurements (three are those of functionals that match molecular beams, one of them RPBE), the mean absolute error was 0.41 eV (46% of the mean size) in rev-vdW-DF2, 0.50 (55%) in r²SCAN+rVV10, 0.35 (39%) in optB88-vdW and 0.16 (18%) in RPBE. On average rev-vdW-DF2 put the 7 from the gas 0.56 eV (77%) too low, the 5 splittings on the surface 0.29 eV (31%) too low and the 3 recombinations 0.28 eV (22%) too high. In rev-vdW-DF2, 29 differences between them of over 0.2 eV (0.87 on average) were 58% off, and 86% had the right sign. So rev-vdW-DF2 missed our pass mark (0.2 eV and 25%, with differences under 50% off and 85% right in sign). RPBE met it. Trends between faces are barely tested. No measured case had a halogen, a precursor or a large ligand, or was on Mo or a silicide.", "A random 162 steps were searched again on PET-MAD alone, about three times as hard and from another seed. In rev-vdW-DF2 its top was over 0.1 eV lower (about 14% of a typical barrier) in 24, and that much higher in 11. Only 10 of the lower ones were converged saddles that lead to the products, and those were at most 0.5 eV lower.", "As a test of the program alone, VASP made r²SCAN+rVV10 single points on the same structures for 1099 steps of smaller fragments without spin. Its barriers differed from our DFT code's by a mean 0.004 eV (0.6% of their mean size), and by at most 0.03."], "outcome": "The top is a saddle that was converged on DFT's forces, with a negative curvature along its mode. DFT relaxations from its two sides gave the structures before and after it. Those could stop at 0.05 eV/Å, so either may be a shelf and no true minimum.", "top_above_the_reactants_eV": {"rev-vdW-DF2": 1.34, "r²SCAN+rVV10": 1.43, "optB88-vdW": 1.38, "RPBE": 1.45, "range": "0.11 eV, 8% of their mean size (0.09 eV without RPBE)"}, "reaction_energy_eV": {"rev-vdW-DF2": 0.04, "r²SCAN+rVV10": 0.09, "optB88-vdW": 0.05, "RPBE": 0.27, "range": "0.23 eV, 204% of their mean size (0.05 eV without RPBE)", "signs": "agree"}, "rates": {"about": "By transition-state theory, at kT/h over the highest in free energy of the top and the two sides, with no tunnelling, diffusion or count of equivalent paths. Where two fragments meet, a constant is per site, and is to be multiplied by both coverages. The adsorbate's atoms vibrate harmonically on a rigid slab, with imaginary modes and those under 50 cm⁻¹ raised to that, which understates the entropy of what is loosely bound.", "°C": [200, 300, 400], "forward": {"rev-vdW-DF2_zero_point_change_to_the_top_eV": -0.09, "rev-vdW-DF2_prefactor_over_the_top_at_300_°C_per_s": "4.8e+12", "log10_rate_constant_per_s": {"rev-vdW-DF2": [-0.7, 1.7, 3.4], "r²SCAN+rVV10": [-1.6, 0.9, 2.7], "optB88-vdW": [-1.1, 1.3, 3.1], "RPBE": [-1.9, 0.7, 2.6], "range": [1.2, 1.0, 0.8], "range_without_RPBE": [0.9, 0.8, 0.7]}}, "backward": {"rev-vdW-DF2_zero_point_change_to_the_top_eV": -0.03, "rev-vdW-DF2_prefactor_over_the_top_at_300_°C_per_s": "1.3e+13", "log10_rate_constant_per_s": {"rev-vdW-DF2": [-0.5, 2.0, 3.6], "r²SCAN+rVV10": [-0.9, 1.6, 3.3], "optB88-vdW": [-0.9, 1.6, 3.4], "RPBE": [0.8, 3.0, 4.5], "range": [1.7, 1.4, 1.2], "range_without_RPBE": [0.4, 0.4, 0.3]}}}, "in_rev-vdW-DF2": {"apart": {"CH3C(O)CHC(CH2)O*": "C to 1 Co (×2); O to 1 Si (×2)", "CH3CCHC(CH2)O*": "C to 1 Co (×2); O to 1 Si; C to 1 Co and 1 Si", "O*": "O to 1 Co and 2 Si"}, "along_the_path": {"before": {"eV_against_the_top_on_the_structures_mesh": -1.1, "parting_C8–O13_Å": 1.4, "bonded": "C to 1 Co (×3); O to 1 Si (×2)"}, "top": {"eV_against_the_top_on_the_structures_mesh": 0.0, "parting_C8–O13_Å": 1.98, "bonded": "C to 1 Co (×2); O to 1 Si; C to 1 Co and 1 Si; O to 1 Co and 1 Si"}, "after": {"eV_against_the_top_on_the_structures_mesh": -0.77, "parting_C8–O13_Å": 3.67, "bonded": "C to 1 Co (×3); O to 1 Si; O to 1 Co and 1 Si"}}, "at_the_top": {"bonds_to_the_slab_Å": {"C1–Co(s)": [2.17], "O5–Si(s)": [1.76], "C6–Co(s)": [2.19], "C8–Co(s)": [1.91], "C8–Si(s)": [2.25], "O13–Si(s)": [1.66], "O13–Co(s)": [2.15]}, "own_bonds_Å": {"C1–C4": 1.42, "C4–O5": 1.34, "C4–C6": 1.43, "C6–C8": 1.43, "C8–C9": 1.5}, "bader_charge_e": -2.08, "bader_charges_e": {"C1": -0.17, "C4": 0.59, "O5": -1.31, "C6": -0.09, "C8": -0.17, "C9": 0.06, "O13": -1.2}, "work_function_eV": {"clean": 4.79, "with_it": 4.48}, "d_band_centre_of_the_bonded_atoms_when_clean_eV": -1.05, "largest_move_of_a_slab_atom_Å": 0.23, "wavenumbers_cm-1": "380i 115 132 157 184 216 234 264 281 289 327 429 445 515 567 601 658 683 776 842 889 964 971 1021 1048 1188 1247 1296 1345 1393 1402 1427 1441 2924 2968 2989 3000 3013 3067", "structure_Å": "C1 0.00 0.00 2.03; H2 -0.81 0.57 2.49; H3 1.00 0.33 2.34; C4 -0.20 -1.40 1.93; O5 0.84 -2.16 1.53; C6 -1.49 -2.01 2.09; H7 -2.17 -1.42 2.72; C8 -1.99 -3.32 1.80; C9 -2.88 -4.05 2.76; H10 -3.65 -3.34 3.11; H11 -2.30 -4.40 3.63; H12 -3.39 -4.90 2.29; O13 -0.79 -4.86 1.48; Co(s) 0.57 0.63 0.04; Si(s) 1.67 -1.55 0.10; Co(s) -2.40 -2.45 0.14; Si(s) -1.54 -4.61 0.01; Co(s) 0.65 -5.60 0.06"}}, "run_times": ["a search for a fragment's poses with the learned potential PET-MAD (109 atoms): 1,095 s on 16 vCPUs (AMD EPYC).", "a search for a step's saddles with the learned potential PET-MAD (109 atoms): 1,932 s on 16 vCPUs (AMD EPYC).", "rev-vdW-DF2 search for a saddle and its ends in our DFT code, with the learned potential PET-MAD choosing the steps, 2 runs (109 atoms): 710 to 1,075 s each on 16 vCPUs (AMD EPYC).", "rev-vdW-DF2 relaxation of a slab in our DFT code (96 atoms): 26 s on 16 vCPUs (AMD EPYC).", "rev-vdW-DF2 single point on a slab in our DFT code, with a search for lower electronic states, 3 runs (96 to 109 atoms): 18 to 788 s each on 16 vCPUs (AMD EPYC).", "r²SCAN+rVV10 single point on a slab in our DFT code, with a search for lower electronic states, 2 runs (96 to 109 atoms): 173 to 232 s each on 16 vCPUs (AMD EPYC).", "optB88-vdW single point on a slab in our DFT code, with a search for lower electronic states, 2 runs (96 to 109 atoms): 42 to 74 s each on 16 vCPUs (AMD EPYC).", "RPBE single point on a slab in our DFT code, with a search for lower electronic states, 2 runs (96 to 109 atoms): 36 to 73 s each on 16 vCPUs (AMD EPYC).", "searches for saddles and their ends with a learned potential, and not DFT (109 atoms): 21 s on one shared H100.", "rev-vdW-DF2 force constants of an adsorbate by finite differences in our DFT code, 3 runs (109 atoms): 602 to 887 s each on 16 vCPUs (AMD EPYC)."]}